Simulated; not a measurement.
{"material": "Imm2 Cu₂GeTe₃(010) on Fd-3m MgCu₂(110)", "family": "joints between two conductors", "design": {"substrate": "MgCu2", "film": "Cu2GeTe3", "fit": 1}, "method": "One abrupt interface between two stoichiometric slabs in vacuum, at 0 K, with the film strained to the substrate. Indices are on the axes of each space group's standard setting. Each crystal was relaxed beforehand in r²SCAN+rVV10 in VASP. The learned potential PET-MAD ranked its faces and endings, and with D3 chose the arrangement, and but for magnetic metals and some other magnets set the film's thinning and inner displacements and each slab's far face, which DFT holds as they are. r²SCAN+rVV10 in our DFT code (PAW, 480 eV, dipole correction) relaxed up to 6 Å on each side of the interface, and the same atoms of each slab alone, for up to three pairs of endings. The values are those of the pair with the highest work of separation less the cost of its two cuts, which is the potential's less what the bare slabs gain in DFT.", "check_against_measurements": {"summary": "The works were compared with published values for 30 pairs. The 6 pairs of solid elements, whose values rest on estimated surface energies, were 0.27 J/m² off (root mean square), but the 24 of a metal on a carbide, nitride or boride, mostly measured as liquid drops and then raised by 28% (the median by which the solid metals' calculated surface energies exceed their liquids' measured surface tensions), were 1.3 J/m² too high on average, and their differences hardly beat predicting none (1.15 against 1.26 J/m²). The work functions of 41 faces, nearly all of elements, were 0.31 eV off, and 0.11 eV too low on average. Works between other compounds, and the distance, are unchecked. About a fifth of the library was added after this comparison: most of its magnets, ordered alloys and semimetals, every crystal of over 24 atoms, and those with Pr, Nd or a noble gas.", "properties": {"work of separation": {"bar": "missed, with an error in a change of 1.18 J/m², against a bar of 0.45 and 1.44 for predicting no change", "least_change_taken_as_resolved": "1.45 J/m²"}, "contact potential": {"bar": "missed, with an error in a change of 0.41 eV, against a bar of 0.30 and 0.82 for predicting no change", "least_change_taken_as_resolved": "0.45 eV"}}}, "warnings": ["Nothing tests how far the two crystals would react in time, or whether this interface could be grown. Other faces, endings or oxygen contents can give very different values."], "caution": "Some of these results are doubtful; see the notes after them.", "substrate": {"formula": "MgCu2", "space_group": "Fd-3m", "lattice_lengths_A": [6.94, 6.94, 6.94], "face": "(110)", "cells_in_the_ending": 1, "outer_planes_before_relaxing": "Cu₂, Mg₂Cu₂ at 1.2 Å, Cu₂ at 2.5 Å", "on_the_relaxed_bare_face": "each element's outermost atom lies at a depth of 0.0 Å for Cu and 1.0 Å for Mg", "bare_work_function_eV": 4.13}, "film": {"formula": "Cu2GeTe3", "space_group": "Imm2", "lattice_lengths_A": [4.28, 12.592, 5.886], "face": "(010)", "cells_in_the_ending": 1, "outer_planes_before_relaxing": "CuTe, GeTe at 2.2 Å", "on_the_relaxed_bare_face": "each element's outermost atom lies at a depth of 0.0 Å for Te, 0.7 Å for Cu and 2.2 Å for Ge", "note": "The lattice lengths are the unstrained crystal's, and the bare levels the strained film's.", "bare_work_function_eV": 4.62}, "fit": "4 cells of Cu₂GeTe₃(010) on 3 of MgCu₂(110), with [100] along [1-1-2], in 102.2 Å² and 138 atoms; the film is strained by +2.1% and −0.7% in the plane and −0.6% along its normal", "values": {"work_of_separation_J_per_m2": 1.59, "shortest_distance_across_A": 2.39, "contact_potential_eV": 0.49}, "standard_errors": {}, "definitions": {"work_of_separation_J_per_m2": "The energy to part the interface into two relaxed slabs, with the film still strained.", "shortest_distance_across_A": "The shortest distance between an atom of the substrate and one of the film.", "contact_potential_eV": "The film's work function less the substrate's, on the bare faces that join."}, "search": ["the learned potential PET-MAD, with D3's dispersion, relaxed 32 placings of 3 pairs of endings, and has a work of separation of 1.80 J/m² for this one", "MgCu₂ ends, before relaxing and in one cell of its face, in Cu₂, Mg₂Cu₂ at 1.2 Å, Cu₂ at 2.5 Å", "Cu₂GeTe₃ ends, before relaxing and in one cell of its face, in CuTe, GeTe at 2.2 Å"], "other_endings": ["in the same DFT with MgCu₂ ending in Mg₂Cu₂, Cu₂ at 1.2 Å, Mg₂Cu₂ at 2.5 Å, which ranks 0.30 J/m² behind: contact potential +0.62 eV and work of separation 1.29 J/m², with a bare work function of 4.00 eV for MgCu₂ and Cu–Cu nearest across (its joined cell's furthest atom, of Cu, moved 1.95 Å; less sure, for a rearranged joined cell)", "in the same DFT with MgCu₂ ending in Cu, Mg₂Cu₂ at 1.2 Å, Cu₂ at 2.5 Å (the cut goes through a plane of Cu₂, and leaves it partly filled, with Cu), which ranks 0.37 J/m² behind: contact potential +0.56 eV and work of separation 1.23 J/m², with a bare work function of 4.06 eV for MgCu₂ and Cu–Cu nearest across (its joined cell's furthest atom, of Cu, moved 1.50 Å; less sure, for a rearranged joined cell)"], "bonding": "shortest distance across 2.39 Å (Cu–Cu, the film's atom first); contacts within 1.17 times their covalent radii and 0.7 Å of both atoms' shortest: Cu–Cu 12.7 per nm² at 2.39–3.03 Å, Te–Cu 11.7 per nm² at 2.52–2.89 Å, Cu–Mg 5.9 per nm² at 2.70–3.15 Å, Te–Mg 2.9 per nm² at 2.95–2.96 Å", "structure": {"cell_A": [[4.907, 6.94, 0.0], [-9.814, 6.94, 0.0], [0.0, 0.0, 35.84]], "symbols": "Mg Mg Cu Cu Cu Cu Mg Mg Cu Cu Cu Cu Mg Mg Cu Cu Cu Cu Mg Mg Cu Cu Cu Cu Mg Mg Cu Cu Cu Cu Mg Mg Cu Cu Cu Cu Mg Mg Cu Cu Cu Cu Mg Mg Cu Cu Cu Cu Mg Mg Cu Cu Cu Cu Mg Mg Cu Cu Cu Cu Mg Mg Cu Cu Cu Cu Mg Mg Cu Cu Cu Cu Mg Mg Cu Cu Cu Cu Mg Mg Cu Cu Cu Cu Mg Mg Cu Cu Cu Cu Te Cu Ge Te Cu Te Te Cu Ge Te Cu Te Te Cu Ge Te Cu Te Te Cu Ge Te Cu Te Te Cu Ge Te Cu Te Te Cu Ge Te Cu Te Te Cu Ge Te Cu Te Te Cu Ge Te Cu Te", "substrate_atoms": 90, "positions_from_the_learned_potential_A": [[-4.91, 12.24, 6.51], [-2.46, 10.32, 6.51], [-1.23, 7.81, 6.59], [-3.68, 7.81, 6.59], [-7.36, 5.98, 7.52], [-4.91, 9.64, 7.52], [-2.45, 8.65, 8.91], [-4.91, 6.96, 8.91], [-3.68, 11.28, 8.85], [-1.23, 11.28, 8.85], [-4.91, 9.54, 10.04], [-7.36, 6.07, 10.04], [-4.91, 12.14, 11.27], [-2.45, 10.41, 11.27], [-1.23, 7.81, 11.27], [-3.68, 7.81, 11.27], [-7.36, 6.07, 12.48], [-4.91, 9.54, 12.47], [-2.45, 8.66, 13.66], [-4.9, 6.95, 13.7], [-3.69, 11.28, 13.68], [-6.13, 4.34, 13.69], [-4.9, 9.55, 14.9], [-7.37, 6.02, 14.93], [-4.97, 12.1, 16.12], [-2.5, 10.33, 16.09], [-1.18, 7.8, 16.07], [-3.64, 7.84, 16.05], [-7.53, 6.02, 17.38], [-5.02, 9.53, 17.33], [-0.0, 5.3, 6.51], [-7.36, 10.32, 6.51], [-6.13, 7.81, 6.59], [-8.59, 7.81, 6.59], [2.45, 5.98, 7.52], [-0.0, 2.7, 7.52], [-7.36, 8.65, 8.91], [0.0, 0.02, 8.91], [1.23, 4.34, 8.85], [-6.14, 11.28, 8.85], [-0.0, 2.6, 10.04], [2.45, 6.07, 10.04], [-0.0, 5.2, 11.27], [2.45, 3.47, 11.27], [-6.13, 7.81, 11.27], [-8.59, 7.81, 11.27], [2.45, 6.07, 12.47], [-0.0, 2.6, 12.48], [-7.37, 8.65, 13.69], [4.9, 6.94, 13.7], [1.23, 4.33, 13.69], [-6.14, 11.28, 13.68], [-0.02, 2.63, 14.94], [2.43, 6.07, 14.9], [-0.0, 5.28, 16.13], [-7.34, 10.34, 16.1], [-6.14, 7.75, 16.1], [-8.57, 7.8, 16.11], [2.4, 6.06, 17.32], [0.05, 2.58, 17.37], [-4.91, 5.3, 6.51], [-2.46, 3.38, 6.51], [-1.23, 0.87, 6.59], [1.23, 7.81, 6.59], [-2.45, 5.98, 7.52], [-0.0, 9.64, 7.52], [2.45, 8.65, 8.91], [0.0, 6.96, 8.91], [-3.68, 4.34, 8.85], [-1.23, 4.34, 8.85], [-0.0, 9.54, 10.04], [-2.45, 6.07, 10.04], [-4.91, 5.2, 11.27], [-2.45, 3.47, 11.27], [3.68, 7.81, 11.27], [1.23, 7.81, 11.27], [-2.45, 6.07, 12.48], [0.01, 9.55, 12.47], [-2.44, 1.76, 13.72], [0.01, 6.95, 13.66], [-3.67, 4.35, 13.69], [-1.23, 4.34, 13.69], [0.0, 9.57, 14.9], [-2.41, 6.05, 14.91], [-4.91, 5.25, 16.12], [-2.46, 3.44, 16.3], [-1.26, 0.9, 16.1], [1.22, 7.83, 16.06], [-2.4, 6.04, 17.31], [0.05, 9.59, 17.3], [-2.88, 4.34, 29.33], [-3.19, 12.37, 28.61], [-3.92, 5.07, 27.1], [-1.6, 11.24, 27.06], [-2.85, 12.12, 25.0], [-2.76, 4.25, 24.91], [-1.55, 11.2, 23.02], [-4.08, 5.13, 22.91], [-2.78, 12.16, 20.94], [-2.9, 4.2, 20.83], [-3.94, 4.64, 18.54], [-4.23, 7.43, 18.74], [-7.79, 7.81, 29.33], [1.72, 8.9, 28.61], [0.99, 1.6, 27.1], [3.31, 7.77, 27.06], [2.06, 8.65, 25.0], [-7.67, 7.72, 24.91], [3.27, 7.78, 22.86], [0.77, 1.73, 22.92], [2.29, 8.38, 20.41], [-7.64, 7.98, 20.82], [-7.3, 8.63, 18.23], [0.95, 4.46, 18.8], [-0.43, 7.81, 29.33], [-5.64, 8.9, 28.61], [-1.47, 8.54, 27.1], [-4.05, 7.77, 27.06], [-5.3, 8.65, 25.0], [-0.31, 7.72, 24.91], [-3.9, 7.64, 23.15], [-1.59, 8.66, 22.89], [-5.07, 8.52, 21.07], [-0.51, 7.86, 20.7], [-1.8, 8.31, 18.43], [-1.61, 11.03, 18.78], [-5.34, 11.28, 29.33], [-0.74, 5.43, 28.61], [3.44, 5.07, 27.1], [0.86, 4.3, 27.06], [-0.4, 5.18, 25.0], [-5.22, 11.19, 24.91], [0.87, 4.29, 23.0], [3.24, 5.25, 22.96], [-0.44, 5.22, 20.95], [-5.32, 11.17, 20.93], [-6.24, 11.2, 18.54], [4.7, 6.98, 18.42]], "relaxed_positions_A": [[-4.91, 12.24, 6.51], [-2.46, 10.32, 6.51], [-1.23, 7.81, 6.59], [-3.68, 7.81, 6.59], [-7.36, 5.98, 7.52], [-4.91, 9.64, 7.52], [-2.45, 8.65, 8.91], [-4.91, 6.96, 8.91], [-3.68, 11.28, 8.85], [-1.23, 11.28, 8.85], [-4.91, 9.54, 10.04], [-7.36, 6.07, 10.04], [-4.91, 12.14, 11.27], [-2.45, 10.41, 11.27], [-1.23, 7.81, 11.27], [-3.68, 7.81, 11.27], [-7.35, 6.08, 12.49], [-4.92, 9.54, 12.47], [-2.44, 8.66, 13.67], [-4.9, 6.94, 13.71], [-3.68, 11.27, 13.67], [-6.12, 4.33, 13.71], [-4.89, 9.54, 14.89], [-7.37, 6.0, 14.95], [-4.96, 12.09, 16.16], [-2.5, 10.32, 16.11], [-1.18, 7.81, 16.1], [-3.63, 7.84, 16.07], [-7.52, 6.02, 17.41], [-5.02, 9.53, 17.32], [-0.0, 5.3, 6.51], [-7.36, 10.32, 6.51], [-6.13, 7.81, 6.59], [-8.59, 7.81, 6.59], [2.45, 5.98, 7.52], [-0.0, 2.7, 7.52], [-7.36, 8.65, 8.91], [0.0, 0.02, 8.91], [1.23, 4.34, 8.85], [-6.14, 11.28, 8.85], [-0.0, 2.6, 10.04], [2.45, 6.07, 10.04], [0.0, 5.2, 11.27], [2.45, 3.47, 11.27], [-6.13, 7.81, 11.27], [-8.59, 7.81, 11.27], [2.45, 6.07, 12.48], [-0.0, 2.6, 12.48], [-7.38, 8.65, 13.7], [4.91, 6.92, 13.72], [1.23, 4.32, 13.7], [-6.14, 11.27, 13.68], [-0.01, 2.61, 14.95], [2.44, 6.04, 14.92], [0.01, 5.26, 16.15], [-7.34, 10.32, 16.12], [-6.13, 7.72, 16.14], [-8.56, 7.77, 16.13], [2.45, 6.01, 17.34], [0.08, 2.56, 17.39], [-4.91, 5.3, 6.51], [-2.46, 3.38, 6.51], [-1.23, 0.87, 6.59], [1.23, 7.81, 6.59], [-2.45, 5.98, 7.52], [-0.0, 9.64, 7.52], [2.45, 8.65, 8.91], [0.0, 6.96, 8.91], [-3.68, 4.34, 8.85], [-1.23, 4.34, 8.85], [-0.0, 9.54, 10.04], [-2.45, 6.07, 10.04], [-4.91, 5.2, 11.27], [-2.45, 3.47, 11.27], [3.68, 7.81, 11.27], [1.23, 7.81, 11.27], [-2.45, 6.07, 12.49], [0.02, 9.53, 12.49], [-2.42, 1.76, 13.75], [0.02, 6.93, 13.68], [-3.67, 4.34, 13.67], [-1.21, 4.33, 13.71], [0.02, 9.56, 14.92], [-2.41, 6.05, 14.93], [-4.9, 5.24, 16.15], [-2.44, 3.43, 16.35], [-1.26, 0.89, 16.12], [1.23, 7.81, 16.08], [-2.41, 6.03, 17.32], [0.05, 9.59, 17.31], [-2.9, 4.38, 29.4], [-3.21, 12.4, 28.68], [-3.94, 5.11, 27.17], [-1.61, 11.28, 27.13], [-2.87, 12.16, 25.08], [-2.78, 4.29, 24.98], [-1.57, 11.21, 23.1], [-4.12, 5.17, 23.0], [-2.77, 12.2, 21.0], [-2.95, 4.22, 20.91], [-3.91, 4.6, 18.58], [-4.25, 7.43, 18.75], [-7.81, 7.85, 29.4], [1.7, 8.93, 28.68], [0.97, 1.64, 27.17], [3.29, 7.81, 27.13], [2.04, 8.69, 25.08], [-7.69, 7.76, 24.98], [3.25, 7.82, 22.95], [0.75, 1.77, 23.0], [2.28, 8.39, 20.49], [-7.69, 8.05, 20.89], [-7.28, 8.6, 18.24], [0.96, 4.44, 18.83], [-0.45, 7.85, 29.4], [-5.66, 8.93, 28.68], [-1.48, 8.58, 27.17], [-4.07, 7.81, 27.13], [-5.32, 8.69, 25.08], [-0.33, 7.76, 24.98], [-3.94, 7.68, 23.21], [-1.62, 8.68, 22.97], [-5.09, 8.59, 21.1], [-0.56, 7.88, 20.76], [-1.83, 8.33, 18.45], [-1.59, 11.04, 18.82], [-5.35, 11.32, 29.4], [-0.75, 5.46, 28.68], [3.42, 5.11, 27.17], [0.84, 4.34, 27.13], [-0.41, 5.22, 25.08], [-5.23, 11.23, 24.98], [0.85, 4.32, 23.07], [3.2, 5.29, 23.05], [-0.46, 5.22, 20.99], [-5.36, 11.27, 21.02], [-6.27, 11.09, 18.62], [4.69, 7.01, 18.43]], "largest_force_eV_per_A": 0.015}, "notes_on_the_results": {"warnings": ["The joined cell has rearranged, moving an atom of Cu in Cu₂GeTe₃ by 1.8 Å, and another search could end elsewhere."]}, "run_times": ["structure search with the learned potential PET-MAD and D3 (138 atoms): 252 s on 16 vCPUs (AMD EPYC).", "r²SCAN+rVV10 relaxation of a slab in our DFT code, 7 runs (48 to 138 atoms): 68 to 437 s each on 16 vCPUs (AMD EPYC).", "r²SCAN+rVV10 single point of a slab in our DFT code, 7 runs (48 to 138 atoms): 78 to 719 s each on 16 vCPUs (AMD EPYC, Intel Xeon)."]}